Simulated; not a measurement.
{"formula": "FePd9Ga2", "space_group": "P4/mmm", "property": "plasma frequency and Fermi velocity", "method": {"name": "r²SCAN", "program": "The DFT code and BoltzTraP2 26.3.1", "known_error": "In our tests on 28 metals, its plasma frequencies missed the measured ones by 13% in the median and were mostly too high, most of all in the magnets Fe and FeSn, at 1.7 and 2.6 times the measured."}, "notes": ["BoltzTraP2 interpolated the bands from 2700 irreducible k-points. The sums over the Fermi surface are at 300 K, without spin–orbit coupling. The plasma frequency is Drude's, unscreened. All electrons are taken to have one mean free path λ, which isn't calculated. Correlations that make electrons heavier are left out.", "These are the figures of the magnetic order that is given, and can change much with that order.", "The remaining notes are on the crystal's structure and ground state.", "r²SCAN puts the magnetic metals Cr, Fe and Co too low in energy beside many of their compounds, so one that has been made can seem unstable, most of all where that element is among its competing phases.", "r²SCAN can give a metal moments that are too large, or that the real one lacks, and can choose the wrong order."], "caution": "The crystal's structure or ground state is in some doubt; see the notes after the results.", "values": {"plasma_frequency_eV": 3.12, "rms_fermi_velocity_1e5_m_per_s": 2.74, "resistivity_times_mean_free_path_1e-16_ohm_m2": 16.2, "lowest_plasma_frequency_eV": 2.31, "highest_plasma_frequency_eV": 3.46, "resistivity_times_mean_free_path_along_best_axis_1e-16_ohm_m2": 13.4, "resistivity_times_mean_free_path_along_worst_axis_1e-16_ohm_m2": 27.8}, "structure": {"cell": {"a": 3.892, "c": 11.543}, "sites": [["Fe", "1a", 0, 0, 0], ["Pd", "1c", 0.5, 0.5, 0], ["Pd", "2e", 0, 0.5, 0.5], ["Pd", "2h", 0.5, 0.5, 0.332], ["Pd", "4i", 0, 0.5, 0.1641], ["Ga", "2g", 0, 0, 0.3345]], "relaxed_in": "r²SCAN", "starting_structure": "a calculated one, made by putting other elements into a structure from the Materials Project or the Crystallography Open Database and relaxing it with the learned potential PET-OMat"}, "ground_state": {"method": "r²SCAN", "program": "dft", "energy_above_hull_meV_per_atom": 44, "magnetic_order": "antiferromagnetic", "kind_of_order_is_decided_in_this_method": false}, "notes_on_the_results": {"notes": ["The plasma frequency is 3.46 eV in the ab plane and 2.31 along c, with a root mean square of 3.12. On their own k-mesh, these sums have 0.72 states per eV and atom at the Fermi level.", "The resistivity times λ is 13.4 × 10⁻¹⁶ Ω m² in the ab plane and 27.8 along c, with a harmonic mean of 16.2.", "The remaining notes are on the crystal's structure and ground state.", "The magnetic order is undecided, since the lowest states are too close to rank with confidence."]}, "run_times": {"this_property": ["r²SCAN single point with band energies, 34 runs (24 atoms, 324 k-points, spin-polarised): from 50 s (bands at 36 k-points) to 2.4 min (bands at 207 k-points) on 16 vCPUs, summing to 60 min.", "BoltzTraP2, band interpolation and Boltzmann transport, 6 runs (24 atoms): from 5 s (36 bands, 36 irreducible k-points) to 97 s (38 bands, 2,700 irreducible k-points) on 4 vCPUs (AMD EPYC), summing to 2.3 min.", "Together these used 16 vCPU-hours."]}}